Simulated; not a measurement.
{"formula": "Zr3CoAl3Si2", "space_group": "P-62m", "property": "orbital make-up of the electronic states", "method": {"name": "r²SCAN, with Löwdin's projections of the states", "program": "our DFT code", "known_error": "In our tests on 61 crystals, our DFT code and VASP agreed within 0.05 eV on a centre and 1 point on a share nine times in ten, but another choice of orbitals often changes a share by 10 to 60% of itself, and typically moves a centre by 0.1 eV, or by 0.3 for an early metal's d and 0.7 for a metal's p."}, "notes": ["Our DFT code projects the states on free atoms' orbitals, made orthogonal by Löwdin's method, and our own script averages over energy, so counts and shares are approximate.", "A shell's centre is the mean energy of the middle 80% of its filled states, over all its element's atoms, and its marks are the means around their 10% and 90% points. Its count includes its share of the bonds, so a formally empty shell has one too.", "Energies are from the Fermi level, and states are counted down to −12 eV, or −17 for Zr 4d, Al 3p and Si 3p. A shell may have gaps between its marks, so its centre is a mean and needn't be a level. Weight in a distant band can pull a mark far out, and the centre too.", "Densities of states are of both spins, and are converged to about 5%, except beside narrow peaks and in dips. Those at the Fermi level are averaged over about 0.1 eV, so beside a steep edge they take in its tail.", "The rest of the states lies in shells that aren't named, such as most elements' outer s, or in no orbital, as between the atoms. Most metals' empty p shells aren't projected on, so their neighbours' counts and shares take in part of that weight.", "The remaining notes are on the crystal's structure and ground state.", "r²SCAN puts the magnetic metals Cr, Fe and Co too low in energy beside many of their compounds, so one that has been made can seem unstable, most of all where that element is among its competing phases.", "r²SCAN can give a metal moments that are too large, or that the real one lacks, and can choose the wrong order."], "structure": {"cell": {"a": 6.643, "c": 3.872}, "sites": [["Zr", "3f", 0.3953, 0, 0], ["Co", "1a", 0, 0, 0], ["Al", "3g", 0.7618, 0, 0.5], ["Si", "2d", "1/3", "2/3", 0.5]], "relaxed_in": "r²SCAN", "starting_structure": "a calculated one from the Alexandria database"}, "values": {"filled_shells": {"Zr 4d": {"electrons_per_atom": 3.2, "centre_eV": -2.55, "lower_mark_eV": -6.3, "upper_mark_eV": -0.4}, "Co 3d": {"electrons_per_atom": 7.9, "centre_eV": -2.16, "lower_mark_eV": -3.5, "upper_mark_eV": -1.0}, "Al 3p": {"electrons_per_atom": 2.2, "centre_eV": -3.93, "lower_mark_eV": -8.5, "upper_mark_eV": -1.1}, "Si 3p": {"electrons_per_atom": 3.0, "centre_eV": -3.64, "lower_mark_eV": -6.4, "upper_mark_eV": -1.7}}, "states_at_the_fermi_level_per_eV_per_atom": 0.44, "mean_states_per_eV_per_atom_in_ranges_from_the_fermi_level": {"−1.5 to 0 eV": 0.53, "−0.3 to 0 eV": 0.5, "0 to 0.3 eV": 0.49, "0 to 1.5 eV": 0.5}, "shares_at_the_fermi_level_percent": {"Zr 4d": 64, "Co 3d": 13, "Al 3p": 10, "Si 3p": 3, "the rest": 10}, "states_at_the_fermi_level_per_eV_per_atom_of_its_element": {"Zr 4d": 0.84, "Co 3d": 0.52, "Al 3p": 0.13, "Si 3p": 0.064}}, "ground_state": {"method": "r²SCAN", "program": "our DFT code", "energy_above_hull_meV_per_atom": 47, "magnetic_order": "ferromagnetic"}, "notes_on_the_results": {"notes": ["Within 1.5 eV of the Fermi level the density of states, per eV and atom and averaged over about 0.1 eV, is highest (1.26) at −1.45 eV. It stays above half of that from −1.83 to −1.23 eV, which reaches beyond those 1.5 eV. Within 1.5 eV of the Fermi level it is lowest (0.27) at −0.80 eV."]}, "run_times": {"this_property": ["Our DFT code, r²SCAN single point with density of states, 2 runs (9 atoms, 2,448-point k-mesh for the density of states, spin-polarised): 41 s (324 k-points) and 65 s (1,400 k-points) on 16 vCPUs (AMD EPYC)."]}}